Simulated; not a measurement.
{"formula": "Ga2TiO5", "space_group": "C2/c", "property": "phonon spectrum", "method": {"name": "harmonic phonons by finite displacements in r²SCAN", "program": "The DFT code for the forces and phonopy 4.13 for the interpolation, with our own scripts for the force constants and sums", "known_error": "In our tests of r²SCAN on insulators without moments, the highest optical frequency at Γ, without any longitudinal shift, was typically 1.3% from the measured one (91 crystals) and the entropy at 298 K 1.2% (62), with nine in ten within about 6 and 4%, but one soft polar mode was 30% too low."}, "notes": ["The force constants are from frozen waves at 6 distinct wavevectors, on a superlattice that is at least 9 Å across.", "The LO–TO splitting is from Born charges and ε∞ found by perturbation theory with r²SCAN.", "The optical frequencies at Γ are without the shift of the longitudinal modes.", "On a superlattice under 10 Å across the displacements may be off by 5% or more, since it has few of the long waves on which they rest.", "The sums over the modes are given whether or not the crystal survives to each temperature, and leave out anharmonicity and thermal expansion.", "An instability between the calculated wavevectors could be missed, as could a weak one to a uniform strain.", "The Debye temperature is that of a Debye spectrum with the same mean frequency, and can lie far from the usual one, which rests on the sound waves.", "The dispersion's lines are in the reciprocal axes of the conventional cell, and run from Γ up to the wave that doubles the primitive cell. A point with * is interpolated, which is least sure for the lowest branches, and can make a real mode imaginary. At ζ = 0 the longitudinal modes have their shift for that direction. On a superlattice under 10 Å across, a low mode with * can be off by half or more, as one was in our test of HfVGe.", "Wavevectors q are in the reciprocal axes of the conventional cell.", "The remaining notes are on the crystal's structure and ground state.", "The gap in r²SCAN is typically 20 to 30% too narrow, by our tests."], "caution": "The crystal's structure or ground state is in some doubt; see the notes after the results.", "structure": {"cell": {"a": 9.965, "b": 4.98, "c": 6.964, "beta": 110.38}, "sites": [["Ga", "8f", 0.1367, 0.4977, 0.2265], ["Ti", "4a", 0, 0, 0], ["O", "4e", 0, 0.8021, 0.25], ["O", "8f", 0.0855, 0.3348, 0.4497], ["O", "8f", 0.185, 0.1546, 0.1494]], "relaxed_in": "r²SCAN", "starting_structure": "a calculated one from the Alexandria database"}, "values": {"has_imaginary_modes": false, "highest_frequency_cm-1": 821, "optical_frequencies_at_gamma_cm-1": [73, 95, 128, 140, 159, 166, 179, 182, 195, 196, 234, 243, 258, 260, 277, 301, 319, 328, 329, 351, 356, 366, 386, 391, 396, 400, 411, 426, 428, 433, 465, 492, 525, 539, 546, 564, 572, 587, 620, 629, 651, 701, 711, 732, 769], "highest_longitudinal_frequency_at_gamma_cm-1": 821, "frequencies_at_zone_boundary_cm-1": {"q = (1, 0, 0)": [49, 94, 109, 116, 127, 127, 147, 151, 151, 201, 201, 202, 228, 247, 248, 252, 260, 282, 300, 308, 312, 316, 318, 350, 367, 367, 378, 413, 420, 425, 427, 441, 453, 471, 522, 526, 541, 546, 569, 579, 621, 634, 680, 680, 699, 729, 749, 792], "q = (1/2, 1/2, 0)": [66, 76, 90, 111, 134, 141, 147, 150, 161, 177, 200, 206, 241, 244, 251, 264, 271, 284, 294, 305, 312, 338, 339, 349, 364, 375, 390, 394, 405, 420, 439, 456, 478, 510, 524, 528, 531, 546, 554, 581, 602, 604, 658, 694, 701, 747, 758, 763], "q = (1, 0, 1/2)": [74, 74, 112, 112, 142, 142, 169, 169, 192, 192, 203, 203, 212, 212, 261, 261, 284, 284, 313, 313, 332, 332, 355, 355, 359, 359, 392, 392, 398, 398, 458, 458, 483, 483, 504, 504, 532, 532, 577, 577, 622, 622, 688, 688, 705, 705, 776, 776], "q = (0, 0, 1/2)": [79, 79, 101, 101, 131, 131, 147, 147, 178, 178, 202, 202, 236, 236, 250, 250, 273, 273, 316, 316, 324, 324, 350, 350, 383, 383, 392, 392, 408, 408, 424, 424, 497, 497, 511, 511, 555, 555, 565, 565, 629, 629, 663, 663, 724, 724, 767, 767], "q = (1/2, 1/2, 1/2)": [94, 104, 123, 125, 133, 134, 146, 150, 186, 200, 203, 205, 229, 243, 258, 261, 278, 288, 299, 310, 334, 337, 341, 343, 356, 357, 375, 390, 404, 422, 450, 464, 480, 501, 513, 525, 534, 546, 565, 570, 577, 612, 678, 690, 713, 730, 754, 768]}, "dispersion_cm-1": {"(ζ, 0, 0)": {"ζ = 0": [0, 0, 0, 77, 95, 128, 140, 166, 177, 182, 183, 195, 196, 234, 243, 258, 261, 277, 305, 319, 329, 330, 351, 356, 366, 387, 396, 400, 411, 424, 426, 433, 465, 492, 499, 539, 546, 550, 564, 572, 620, 629, 651, 660, 711, 732, 769, 820], "ζ = 1/2*": [52, 67, 83, 104, 112, 140, 140, 151, 161, 177, 195, 213, 217, 242, 243, 252, 258, 260, 301, 311, 325, 336, 346, 352, 352, 378, 380, 411, 417, 429, 432, 440, 458, 467, 516, 534, 541, 544, 567, 585, 618, 631, 669, 672, 697, 731, 760, 808], "ζ = 1": [49, 94, 109, 116, 127, 127, 147, 151, 151, 201, 201, 202, 228, 247, 248, 252, 260, 282, 300, 308, 312, 316, 318, 350, 367, 367, 378, 413, 420, 425, 427, 441, 453, 471, 522, 526, 541, 546, 569, 579, 621, 634, 680, 680, 699, 729, 749, 792]}, "(0, ζ, 0)": {"ζ = 0": [0, 0, 0, 73, 128, 140, 144, 159, 166, 179, 182, 196, 225, 234, 258, 261, 277, 297, 301, 319, 328, 330, 356, 366, 367, 386, 391, 400, 405, 426, 428, 429, 465, 492, 525, 539, 545, 564, 572, 587, 589, 629, 651, 701, 702, 732, 758, 769], "ζ = 1/2*": [69, 89, 104, 119, 127, 136, 139, 148, 152, 182, 194, 223, 232, 233, 251, 257, 273, 284, 288, 318, 324, 331, 343, 349, 372, 372, 385, 391, 406, 419, 440, 464, 478, 506, 514, 521, 531, 559, 564, 573, 589, 610, 675, 690, 707, 726, 763, 763], "ζ = 1": [49, 94, 109, 116, 127, 127, 147, 151, 151, 201, 201, 202, 228, 247, 248, 252, 260, 282, 300, 308, 312, 316, 318, 350, 367, 367, 378, 413, 420, 425, 427, 441, 453, 471, 522, 526, 541, 546, 569, 579, 621, 634, 680, 680, 699, 729, 749, 792]}, "(0, 0, ζ)": {"ζ = 0": [0, 0, 0, 95, 128, 128, 140, 164, 166, 182, 183, 195, 196, 243, 258, 261, 277, 291, 309, 319, 329, 351, 356, 364, 366, 387, 396, 400, 406, 411, 426, 433, 465, 492, 519, 539, 546, 564, 570, 572, 620, 629, 651, 672, 711, 732, 763, 769], "ζ = 1/4*": [50, 50, 96, 98, 114, 133, 144, 153, 157, 190, 196, 203, 208, 248, 254, 254, 268, 291, 306, 321, 325, 342, 345, 363, 378, 388, 389, 395, 405, 416, 423, 426, 478, 496, 515, 527, 552, 553, 568, 573, 622, 631, 655, 669, 716, 730, 764, 769], "ζ = 1/2": [79, 79, 101, 101, 131, 131, 147, 147, 178, 178, 202, 202, 236, 236, 250, 250, 273, 273, 316, 316, 324, 324, 350, 350, 383, 383, 392, 392, 408, 408, 424, 424, 497, 497, 511, 511, 555, 555, 565, 565, 629, 629, 663, 663, 724, 724, 767, 767]}}, "density_of_states": {"bin_width_cm-1": 50, "percent_of_modes": [0, 5, 10, 8, 9, 7, 10, 10, 7, 5, 9, 6, 3, 4, 4, 4, 0]}, "mean_frequency_cm-1": 379, "mean_frequency_by_element_cm-1": {"Ga": 221, "Ti": 292, "O": 460}, "debye_temperature_of_the_mean_frequency_K": 728, "widest_gap_cm-1": 6, "branch_groups": [{"branches": 42, "range_cm-1": [0, 644], "kinetic_energy_percent": {"O": 58, "Ga": 28, "Ti": 14}}, {"branches": 6, "range_cm-1": [650, 821], "kinetic_energy_percent": {"O": 93}}], "zero_point_energy_meV_per_atom": 70.6, "vibrational_free_energy_meV_per_atom": {"50 K": 70, "100 K": 69, "200 K": 62, "298 K": 47, "600 K": -33, "1000 K": -194}, "vibrational_entropy_J_per_K_mol_atoms": {"50 K": 0.9, "100 K": 3.8, "200 K": 11.0, "298 K": 17.6, "600 K": 32.4, "1000 K": 44.5}, "isochoric_heat_capacity_J_per_K_mol_atoms": {"50 K": 2.2, "100 K": 6.8, "200 K": 14.4, "298 K": 18.6, "600 K": 23.0, "1000 K": 24.2}, "isochoric_specific_heat_at_298_K_J_per_g_K": 0.556, "mean_on_site_force_constant_N_per_m": {"Ga": 268, "Ti": 311, "O": 229}, "rms_displacement_along_one_axis_at_298_K_Å": {"Ga": 0.07, "Ti": 0.078, "O": 0.076}, "rms_displacement_along_one_axis_at_0_K_Å": {"Ga": 0.038, "Ti": 0.042, "O": 0.054}, "rms_displacement_by_axis_at_298_K_Å": {"Ga": {"a": 0.067, "b": 0.068, "c": 0.073}, "Ti": {"a": 0.084, "b": 0.068, "c": 0.088}, "O": {"a": 0.079, "b": 0.073, "c": 0.074}}}, "ground_state": {"method": "r²SCAN", "program": "dft", "energy_above_hull_meV_per_atom": 64, "magnetic_order": "none"}, "notes_on_the_results": {"notes": ["The zone's boundary is listed only where a wave doubles the cell. The softest mode there has 75% of its kinetic energy on Ti and 16% on Ga. Ti moves furthest.", "The remaining notes are on the crystal's structure and ground state.", "Another structure of this formula, one from the Materials Project in space group P2_1, lies 24 meV per atom below the crystal."]}, "run_times": {"this_property": ["r²SCAN single point, 29 runs (16 atoms, 120 k-points): 18 to 29 s each on 4 vCPUs (AMD EPYC), summing to 12 min.", "r²SCAN single point, 90 runs (32 atoms, 60 k-points): 14 to 24 s each on 16 vCPUs (AMD EPYC), summing to 28 min.", "r²SCAN DFPT permittivity and Born charges with their ground state (16 atoms, 72 k-points, further k-points of its own for the field's response): 15 s on 16 vCPUs (AMD EPYC).", "phonopy, phonon spectrum and thermal properties from given force constants (16 atoms): 9 s on 4 vCPUs (AMD EPYC).", "phonopy, phonon density of states from given force constants (16 atoms): 5 s on 4 vCPUs (AMD EPYC).", "phonopy, phonon dispersion from given force constants (16 atoms): 2 s on 4 vCPUs (AMD EPYC).", "Together these used 8.5 vCPU-hours."]}}